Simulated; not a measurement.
{"formula": "Co2Pt2O7", "space_group": "Fd-3m", "property": "magnetic moments under pressure", "method": {"name": "r²SCAN+U (U = 2.3 eV on Co), from cells of slightly less and more volume with the shape and atoms relaxed, at 0 K", "program": "dft", "known_error": "In our tests of r²SCAN on three strongly magnetic metals, the net moment's fall with pressure was within 12% of the measured one in two of them, but three times too small in YFe₂, and in 29 crystals whose d ln m/d ln V was 1 or more, another meta-GGA found no magnetic order in half, and typically differed by a factor of two in the rest."}, "notes": ["The values leave out spin–orbit coupling.", "The remaining notes are on the crystal's structure and ground state.", "r²SCAN+U can choose the wrong magnetic order, or give one to a crystal that really has none."], "caution": "The crystal's structure or ground state is in some doubt; see the notes after the results.", "structure": {"origin_choice": 2, "cell": {"a": 9.71}, "sites": [["Co", "16c", 0, 0, 0], ["Pt", "16d", 0.5, 0.5, 0.5], ["O", "8a", 0.125, 0.125, 0.125], ["O", "48f", 0.4022, 0.125, 0.125]], "relaxed_in": "r²SCAN+U (U = 2.3 eV on Co)", "starting_structure": "a calculated one from the Alexandria database"}, "values": {"log_moment_slope_with_log_volume": 1.01, "hydrostatic_bulk_modulus_GPa": 171}, "ground_state": {"method": "r²SCAN+U", "program": "dft", "energy_above_hull_meV_per_atom": 97, "magnetic_order": "ferromagnetic"}, "notes_on_the_results": {"notes": ["With 2% less and more volume (steps of 0.02 in ln V), and the shape and atoms relaxed, in the same magnetic order, the pressure changes by +3.59 and −3.24 GPa, which is a bulk modulus of 171 GPa.", "The integral of the spin density's size, which is 0.58 μB per atom, changes by −2.05% when squeezed and by +1.99% when stretched, so d ln m/d ln V is 1.01. The net moment doesn't change.", "The remaining notes are on the crystal's structure and ground state.", "The Co ions lie on a symmetry axis and, by a rough count from the net moment, may have their d level partly filled, and no run started from a Jahn–Teller distortion that alternates from ion to ion. So r²SCAN+U could have missed a gap that needs such a distortion, or an order of the orbitals or charges.", "The crystal comes out as a metal with its U, which suits insulators: a U favours moments, and an order of charges or orbitals that would open a gap can be missed."]}, "run_times": {"this_property": ["r²SCAN+U relaxation in a fixed cell, 3 runs (22 atoms, 7×7×7 k-mesh, spin-polarised): from 14 s (1 step) to 20 s (3 steps) on 16 vCPUs (AMD EPYC), summing to 54 s."]}}